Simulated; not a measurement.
{"material": "amorphous SiO₂/largely crystalline HfO₂ with an oxide layer of 75% Pr and 25% Sc", "family": "dipole layers between amorphous silica and largely crystalline hafnia", "design": {"dopant": "Pr", "codopant": "Sc", "share": 25}, "added_cations_1e14_per_cm2": {"Pr": 5.44, "Sc": 1.81}, "method": "Learned potentials made this structure. NEP89 quenched the two films, and PET-MAD relaxed them, and then, with every mass set to 25 u, melted the middle of the stack at 5000 K, held it at 3200 K for 4.5 ps, cooled it to 1400 K in 9 ps and then to 100 K, and relaxed it. r²SCAN in our DFT code at 500 eV (PAW, Γ point, dipole correction) then relaxed it for up to 12 steps, towards 0.12 eV/Å. Atoms tagged 0 stayed where the potentials put them, and those tagged 2 moved as one body. The undoped stacks' and crystalline oxides' values were calculated beforehand in our DFT code, with the same PAW files. A threshold shift is the vacuum step of a blank, which is the same stack with a layer of HfO₂, less this stack's. The learned potential is poor for open 4f shells, so it melted La in place of Pr, and only the DFT relaxation tells the two apart. There Pr is trivalent, with its 4f electrons held in the core, so their levels are left out of the gap.", "check_against_measurements": "This method missed its check: for six elements, differences between mean shifts were 0.32 V off, where 0.25 was allowed and predicting no change gives 0.44. That supports a large change's direction, and not its size. The other quantities are unchecked. No measured shift was compared for Pr. Measured with Sc alone, in other stacks: −0.05 V for a whole film of its oxide, with fixed charge taken out (Adachi et al., ECS Transactions 11(4), 157, 2007).", "limits": "There is no silicon channel, gate metal or fixed charge, and the layer was put at the interface by hand. The potentials have no explicit long-range electrostatics. PET-MAD's energies favour large dipoles more than r²SCAN's do, so it probably exaggerates differences between layers. The slab's free faces can set its gap. The melt's height is fixed by an assumed volume for each oxide, which the added thickness mostly repeats.", "note": "This is one small glass. Its step scatters from glass to glass by 0.6 to 1.2 V, depending on the layer, so only the mean of many is a prediction. A state's shares are as our DFT code divides it among the atoms, and another division would give other shares.", "caution": "Some of these results are doubtful; see the notes after them.", "zero_of_the_shifts": "The blank only adds HfO₂ to HfO₂, which should shift nothing, yet its vacuum step lies 0.26 ± 0.05 V from that of the stack with no layer, for an unknown cause. So the zero of these shifts is unsure by about that much, and those from the blank were mostly more negative than the measured ones.", "threshold_shift_of_all_cells_V": {"mean": -0.651, "standard_error": 0.072, "cells": 128, "mean_from_the_stack_with_no_layer": -0.387}, "r2SCAN": {"vacuum_step_hafnia_less_silica_eV": -1.101, "slab_gap_eV": 4.196, "highest_filled_state_shares": {"Si": 0.0, "O": 0.96, "Hf": 0.04, "Sc": 0.0, "Pr": 0.0}, "lowest_empty_state_shares": {"Si": 0.01, "O": 0.43, "Hf": 0.39, "Sc": 0.04, "Pr": 0.14}, "threshold_shift_V": -0.816, "largest_force_left_eV_per_angstrom": 0.129, "dopants": {"Pr": {"effective_coordination_number": 5.83, "oxygen_bond_angstrom": 2.454, "share_of_its_oxygens_on_Si": 0.43, "share_of_its_oxygens_on_Hf": 0.63}, "Sc": {"effective_coordination_number": 4.45, "oxygen_bond_angstrom": 2.053, "share_of_its_oxygens_on_Si": 0.5, "share_of_its_oxygens_on_Hf": 0.38}}, "Si_O_Si_bridges": 41, "oxygens_on_one_Si": 14, "O_O_bonds": 0}, "structure_from_the_learned_potentials": {"cell_angstrom": [10.5, 10.5, 29.0], "elements": "Si Si O O Si O Si O O O O O Si O O O Si O O O O Si O O Si O O O O O Si O O O O O O Si O O Si O O O Si O O O O O O Si O Si O O O Si O Si Si O Si Si Si Si Si O Si O Si O O O O Hf O Hf O O Hf O O Hf Hf Hf O Hf Hf O Hf O O O O O O O O Hf Hf O O O Hf Hf O Hf O O O O O Hf O O Hf Hf O O O Hf O O O O O Hf O O O Hf Hf O O O O Hf Hf Hf O O O O Sc O O O O O Pr Sc Pr O O Pr O O Pr O Pr O Pr O", "tags": "11101100101010010100111100111001100011101110011100100000011110100000011022212222111112112111122221212221221222112112221111211121112221221121212111111111111111111111", "positions_angstrom": [[9.326, 8.792, 14.076], [10.027, 4.578, 11.448], [9.358, 7.628, 9.97], [8.092, 8.083, 7.646], [0.167, 2.756, 9.009], [8.275, 2.07, 12.029], [3.524, 4.917, 7.671], [3.116, 3.634, 6.727], [1.324, 8.04, 10.979], [4.098, 6.416, 5.18], [4.621, 4.796, 11.593], [0.769, 2.7, 5.75], [3.433, 1.597, 11.867], [2.774, 8.664, 6.15], [2.64, 6.227, 7.312], [7.702, 1.622, 9.518], [5.498, 5.743, 5.812], [0.168, 4.09, 10.002], [1.29, 6.825, 5.224], [4.812, 10.078, 5.744], [2.229, 5.565, 11.307], [3.221, 4.414, 10.79], [7.736, 8.435, 14.403], [5.062, 1.732, 12.117], [6.309, 0.128, 5.938], [5.06, 5.32, 7.318], [4.031, 7.388, 11.189], [2.775, 2.975, 11.272], [3.404, 4.55, 9.216], [6.863, 2.955, 7.381], [2.055, 2.389, 6.707], [5.067, 1.692, 9.064], [2.334, 7.274, 13.289], [10.346, 6.828, 7.565], [1.585, 2.335, 8.265], [8.13, 5.674, 8.659], [3.247, 0.52, 10.665], [8.722, 1.221, 10.696], [6.429, 6.479, 10.464], [6.619, 6.899, 5.756], [6.218, 9.004, 14.793], [8.588, 10.181, 11.024], [10.377, 6.111, 11.897], [3.594, 10.123, 8.179], [2.75, 7.057, 5.919], [5.881, 6.636, 12.962], [6.421, 3.881, 10.025], [9.552, 8.368, 12.529], [6.418, 1.572, 5.179], [9.166, 7.465, 5.324], [10.184, 1.599, 10.043], [3.431, 10.082, 6.572], [10.021, 4.987, 5.813], [7.791, 7.989, 6.038], [2.642, 0.963, 6.209], [6.151, 4.342, 5.204], [6.517, 0.387, 7.523], [2.486, 7.14, 11.714], [7.453, 5.261, 15.357], [4.349, 0.261, 9.47], [5.21, 6.316, 11.554], [9.66, 3.036, 7.734], [7.35, 5.152, 9.982], [9.029, 7.041, 8.485], [10.364, 6.546, 5.954], [6.956, 3.012, 5.748], [6.589, 1.735, 8.408], [8.534, 3.008, 5.352], [9.867, 3.431, 6.159], [10.158, 7.794, 15.08], [10.293, 7.607, 11.301], [7.341, 9.453, 5.485], [6.025, 7.376, 23.815], [8.418, 9.125, 21.808], [3.218, 0.376, 23.763], [3.968, 6.921, 16.788], [5.696, 2.126, 22.004], [9.834, 0.372, 22.293], [6.025, 0.377, 23.816], [3.168, 9.127, 21.806], [9.244, 9.152, 19.326], [9.548, 3.809, 20.13], [1.992, 7.412, 16.571], [2.116, 0.576, 18.147], [9.152, 5.721, 19.555], [7.169, 9.125, 23.393], [4.812, 7.306, 20.205], [7.833, 0.836, 16.818], [4.583, 7.376, 22.289], [0.718, 5.363, 18.823], [5.451, 9.086, 19.484], [1.134, 9.275, 18.745], [10.488, 3.771, 12.756], [5.696, 5.625, 22.003], [3.167, 2.127, 21.806], [0.776, 0.373, 23.819], [3.167, 5.629, 21.806], [5.787, 5.508, 17.274], [8.466, 3.877, 23.767], [5.468, 5.414, 19.3], [1.921, 5.623, 23.394], [6.025, 3.877, 23.817], [0.446, 9.125, 22.006], [5.563, 7.706, 15.54], [7.17, 5.625, 23.394], [1.92, 2.124, 23.393], [9.974, 7.44, 20.264], [7.17, 2.125, 23.394], [0.775, 3.874, 23.821], [3.216, 3.876, 23.762], [9.266, 10.04, 17.351], [4.611, 3.713, 20.011], [8.417, 2.127, 21.809], [0.5, 8.81, 16.751], [9.631, 10.31, 14.43], [3.217, 7.376, 23.765], [9.833, 7.374, 22.294], [4.584, 3.877, 22.289], [7.302, 6.3, 19.29], [8.938, 4.989, 17.61], [6.89, 3.576, 18.985], [0.224, 3.711, 17.782], [0.445, 5.624, 22.007], [4.717, 0.398, 20.04], [7.0, 0.949, 18.778], [9.684, 7.625, 17.875], [0.445, 2.124, 22.008], [5.231, 2.094, 18.848], [1.189, 2.19, 18.564], [4.352, 8.657, 17.935], [0.777, 7.374, 23.818], [1.922, 9.123, 23.392], [9.833, 3.874, 22.294], [6.456, 10.179, 15.912], [8.466, 7.376, 23.768], [8.466, 0.374, 23.766], [3.813, 1.425, 17.64], [7.479, 3.819, 16.74], [4.585, 0.377, 22.29], [8.368, 2.183, 19.726], [5.695, 9.127, 22.003], [7.319, 8.844, 18.892], [8.417, 5.628, 21.808], [8.397, 4.768, 11.21], [6.501, 3.083, 11.922], [1.47, 0.049, 16.4], [5.816, 3.529, 13.876], [3.584, 5.908, 18.453], [6.073, 2.342, 16.829], [9.017, 2.416, 17.795], [1.362, 5.844, 14.668], [5.61, 5.406, 14.523], [2.023, 6.998, 19.709], [2.837, 1.382, 13.358], [3.686, 5.596, 15.266], [7.7, 7.107, 16.852], [8.281, 2.278, 15.454], [5.472, 9.763, 10.025], [6.792, 9.011, 11.497], [9.506, 0.492, 20.112], [4.869, 1.522, 14.618], [5.563, 9.762, 13.557], [10.312, 2.038, 14.194], [0.639, 3.768, 15.859]]}, "structure_after_r2SCAN": {"cell_angstrom": [10.5, 10.5, 29.0], "elements": "Si Si O O Si O Si O O O O O Si O O O Si O O O O Si O O Si O O O O O Si O O O O O O Si O O Si O O O Si O O O O O O Si O Si O O O Si O Si Si O Si Si Si Si Si O Si O Si O O O O Hf O Hf O O Hf O O Hf Hf Hf O Hf Hf O Hf O O O O O O O O Hf Hf O O O Hf Hf O Hf O O O O O Hf O O Hf Hf O O O Hf O O O O O Hf O O O Hf Hf O O O O Hf Hf Hf O O O O Sc O O O O O Pr Sc Pr O O Pr O O Pr O Pr O Pr O", "tags": "11101100101010010100111100111001100011101110011100100000011110100000011022212222111112112111122221212221221222112112221111211121112221221121212111111111111111111111", "positions_angstrom": [[9.7, 8.754, 13.8], [10.126, 4.558, 11.453], [9.428, 7.613, 9.94], [8.092, 8.083, 7.646], [0.178, 2.735, 8.99], [8.467, 1.911, 11.951], [3.524, 4.917, 7.671], [3.116, 3.634, 6.727], [1.573, 7.783, 10.603], [4.098, 6.416, 5.18], [4.785, 4.696, 11.578], [0.769, 2.7, 5.75], [3.616, 1.526, 11.83], [2.774, 8.664, 6.15], [2.64, 6.227, 7.312], [7.71, 1.593, 9.515], [5.498, 5.743, 5.812], [0.234, 4.043, 10.005], [1.29, 6.825, 5.224], [4.812, 10.078, 5.744], [2.416, 5.471, 11.579], [3.35, 4.365, 10.828], [8.077, 8.423, 13.875], [5.225, 1.638, 12.04], [6.309, 0.128, 5.938], [5.06, 5.32, 7.318], [4.214, 7.28, 11.128], [2.921, 2.904, 11.259], [3.388, 4.619, 9.25], [6.863, 2.955, 7.381], [2.055, 2.389, 6.707], [5.072, 1.684, 9.066], [2.395, 7.528, 13.137], [10.346, 6.828, 7.565], [1.585, 2.335, 8.265], [8.13, 5.674, 8.659], [3.324, 0.438, 10.669], [8.793, 1.081, 10.596], [6.55, 6.408, 10.452], [6.619, 6.899, 5.756], [6.624, 8.94, 14.501], [8.615, 10.035, 10.831], [10.444, 6.132, 11.824], [3.594, 10.123, 8.179], [2.75, 7.057, 5.919], [6.09, 6.573, 12.919], [6.517, 3.813, 9.969], [10.189, 8.633, 12.28], [6.418, 1.572, 5.179], [9.166, 7.465, 5.324], [10.234, 1.501, 9.937], [3.431, 10.082, 6.572], [10.021, 4.987, 5.813], [7.791, 7.989, 6.038], [2.642, 0.963, 6.209], [6.151, 4.342, 5.204], [6.517, 0.387, 7.523], [2.667, 7.131, 11.633], [8.128, 5.161, 14.739], [4.396, 0.222, 9.443], [5.361, 6.209, 11.565], [9.66, 3.036, 7.734], [7.439, 5.077, 9.976], [9.029, 7.041, 8.485], [10.364, 6.546, 5.954], [6.956, 3.012, 5.748], [6.589, 1.735, 8.408], [8.534, 3.008, 5.352], [9.867, 3.431, 6.159], [10.366, 7.611, 14.762], [10.546, 7.584, 11.113], [7.341, 9.453, 5.485], [6.694, 7.257, 23.232], [9.086, 9.006, 21.224], [3.886, 0.256, 23.179], [4.211, 7.03, 16.174], [6.364, 2.007, 21.42], [10.503, 0.253, 21.71], [6.693, 0.257, 23.232], [3.836, 9.008, 21.222], [9.648, 8.982, 18.91], [10.265, 3.676, 19.512], [2.266, 7.291, 16.114], [2.936, 0.225, 17.646], [9.862, 5.615, 18.893], [7.837, 9.006, 22.809], [5.413, 7.177, 19.602], [8.526, 0.742, 16.247], [5.252, 7.257, 21.705], [1.443, 5.218, 18.291], [5.895, 8.994, 18.928], [1.674, 9.119, 18.221], [10.737, 3.815, 12.734], [6.364, 5.506, 21.42], [3.836, 2.008, 21.222], [1.444, 0.253, 23.235], [3.836, 5.51, 21.223], [6.489, 5.054, 16.613], [9.134, 3.758, 23.184], [6.115, 5.266, 18.629], [2.589, 5.504, 22.81], [6.693, 3.758, 23.233], [1.114, 9.005, 21.422], [6.068, 7.698, 15.402], [7.838, 5.506, 22.81], [2.589, 2.004, 22.81], [10.639, 7.313, 19.72], [7.838, 2.006, 22.81], [1.444, 3.755, 23.238], [3.884, 3.756, 23.178], [9.747, 9.858, 17.036], [5.255, 3.613, 19.389], [9.085, 2.008, 21.225], [0.885, 8.801, 16.296], [10.04, 10.171, 14.49], [3.885, 7.257, 23.181], [10.501, 7.254, 21.71], [5.252, 3.758, 21.706], [7.952, 6.098, 18.632], [9.679, 4.818, 16.981], [7.573, 3.404, 18.485], [1.01, 3.425, 17.44], [1.113, 5.504, 21.423], [5.276, 0.339, 19.472], [7.654, 0.789, 18.29], [10.173, 7.45, 17.463], [1.113, 2.005, 21.425], [5.934, 1.972, 18.263], [2.052, 1.904, 18.099], [4.419, 8.815, 17.575], [1.445, 7.254, 23.235], [2.59, 9.003, 22.809], [10.501, 3.754, 21.711], [6.982, 10.147, 15.516], [9.134, 7.257, 23.184], [9.135, 0.255, 23.182], [4.543, 1.269, 16.942], [8.21, 3.717, 16.116], [5.253, 0.258, 21.707], [9.024, 2.038, 19.165], [6.364, 9.007, 21.419], [7.72, 8.65, 18.358], [9.085, 5.509, 21.225], [8.488, 4.671, 11.211], [6.748, 2.918, 11.816], [2.099, -0.107, 15.926], [6.199, 3.349, 13.778], [4.292, 5.933, 17.759], [6.848, 2.165, 16.333], [9.794, 2.186, 17.298], [1.599, 5.676, 14.266], [6.061, 5.189, 14.413], [2.65, 6.974, 19.14], [2.993, 1.316, 13.31], [4.041, 5.601, 14.824], [8.305, 6.914, 16.298], [9.02, 2.204, 14.95], [5.525, 9.707, 9.907], [6.855, 8.821, 11.31], [10.131, 0.318, 19.594], [5.229, 1.349, 14.569], [5.732, 9.599, 13.363], [11.157, 1.878, 13.947], [1.404, 3.502, 15.495]]}, "notes_on_the_results": {"known_limit": "Where our DFT code holds a lanthanide's 4f shell in the core, it uses pslibrary's PAW files with an added f projector. That projector was set by agreement with VASP, so a repeat in VASP isn't wholly independent. "}, "run_times": ["melt and quench of 2 cells with the learned potential PET-MAD, 64 runs (164 atoms): 2,229 to 6,141 s each on 4 vCPUs (AMD EPYC, Intel Xeon).", "r²SCAN relaxation in our DFT code, 128 runs (164 atoms): 141 to 1,591 s each on 16 vCPUs (AMD EPYC, Intel Xeon).", "HSE06 single point in our DFT code, 4 runs (164 atoms): 401 to 1,098 s each on 16 vCPUs (AMD EPYC, Intel Xeon)."]}